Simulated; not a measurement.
{"formula": "Sc4RuPd2Sn", "space_group": "R-3m", "property": "orbital make-up of the electronic states", "method": {"name": "r²SCAN, with Löwdin's projections of the states", "program": "our DFT code", "known_error": "In our tests on 61 crystals, our DFT code and VASP agreed within 0.05 eV on a centre and 1 point on a share nine times in ten, but another choice of orbitals often changes a share by 10 to 60% of itself, and typically moves a centre by 0.1 eV, or by 0.3 for an early metal's d and 0.7 for a metal's p."}, "notes": ["Our DFT code projects the states on free atoms' orbitals, made orthogonal by Löwdin's method, and our own script averages over energy, so counts and shares are approximate.", "A shell's centre is the mean energy of the middle 80% of its filled states, over all its element's atoms, and its marks are the means around their 10% and 90% points. Its count includes its share of the bonds, so a formally empty shell has one too.", "Energies are from the Fermi level, and states are counted down to −12 eV, or −17 for Sc 3d, Sn 5s and Sn 5p. A shell may have gaps between its marks, so its centre is a mean and needn't be a level. Weight in a distant band can pull a mark far out, and the centre too.", "Densities of states are of both spins, and are converged to about 5%, except beside narrow peaks and in dips. Those at the Fermi level are averaged over about 0.1 eV, so beside a steep edge they take in its tail.", "The rest of the states lies in shells that aren't named, such as most elements' outer s, or in no orbital, as between the atoms. Most metals' empty p shells aren't projected on, so their neighbours' counts and shares take in part of that weight.", "The d shell of Sc is wide enough to take in part of the neighbours' states, so its weight in the filled states and at the Fermi level can be too high.", "These states are calculated without spin–orbit coupling, which would split Sn 5p."], "values": {"filled_shells": {"Sc 3d": {"electrons_per_atom": 1.8, "centre_eV": -2.26, "lower_mark_eV": -4.3, "upper_mark_eV": -0.4}, "Ru 4d": {"electrons_per_atom": 7.6, "centre_eV": -2.09, "lower_mark_eV": -3.6, "upper_mark_eV": -1.2}, "Pd 4d": {"electrons_per_atom": 9.3, "centre_eV": -3.53, "lower_mark_eV": -4.2, "upper_mark_eV": -2.1}, "Sn 5s": {"electrons_per_atom": 1.4, "centre_eV": -7.9, "lower_mark_eV": -8.9, "upper_mark_eV": -3.1}, "Sn 5p": {"electrons_per_atom": 3.3, "centre_eV": -2.85, "lower_mark_eV": -4.9, "upper_mark_eV": -0.8}}, "states_at_the_fermi_level_per_eV_per_atom": 0.28, "mean_states_per_eV_per_atom_in_ranges_from_the_fermi_level": {"−1.5 to 0 eV": 0.52, "−0.3 to 0 eV": 0.43, "0 to 0.3 eV": 0.48, "0 to 1.5 eV": 0.74}, "shares_at_the_fermi_level_percent": {"Sc 3d": 53, "Pd 4d": 14, "Ru 4d": 10, "Sn 5p": 8, "the rest": 15}, "states_at_the_fermi_level_per_eV_per_atom_of_its_element": {"Sc 3d": 0.29, "Ru 4d": 0.22, "Pd 4d": 0.16, "Sn 5s": 0.011, "Sn 5p": 0.17}}, "structure": {"cell": {"a": 4.705, "c": 23.32}, "sites": [["Sc", "6c", 0, 0, 0.1149], ["Sc", "6c", 0, 0, 0.3682], ["Ru", "3a", 0, 0, 0], ["Pd", "6c", 0, 0, 0.249], ["Sn", "3b", 0, 0, 0.5]], "relaxed_in": "r²SCAN", "starting_structure": "a calculated one from the Alexandria database"}, "ground_state": {"method": "r²SCAN", "program": "our DFT code", "energy_above_hull_meV_per_atom": 61, "magnetic_order": "none"}, "notes_on_the_results": {"notes": ["Within 1.5 eV of the Fermi level the density of states, per eV and atom and averaged over about 0.1 eV, is highest (1.41) at the upper end of that range. Within 1.5 eV of the Fermi level it is lowest (0.28) at the Fermi level."]}, "run_times": {"this_property": ["Our DFT code, r²SCAN single point with density of states (8 atoms, 9×9×9 k-mesh, 16×16×16 k-mesh for the density of states): 25 s on 16 vCPUs (AMD EPYC)."]}}